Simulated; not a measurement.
{"material": "amorphous La₅₄Al₂₃Sr₁₆Si₇ oxide", "family": "amorphous high-κ oxides", "design": {"base": "La", "second": "Sr", "second_percent": 16, "third": "Al", "third_percent": 23, "fourth": "Si", "fourth_percent": 7, "nitrogen": 0}, "nominal_atomic_percent": {"Al": 9.37, "La": 22.0, "O": 59.27, "Si": 2.85, "Sr": 6.52}, "method": "One cell of this glass, which learned potentials quenched from the melt and DFT then relaxed. One cell's values scatter about the glass's. Springs kept the hot anions from pairing. So fast a quench leaves more disorder than a real glass has, and the composition may really crystallise or unmix. VASP then calculated the cells in r²SCAN+rVV10 at one k-point, without spin. A cell counts as relaxed if no force is over 0.15 eV/Å. A learned potential proposes how the ions follow a strain or a field, and directions in which it slides are pinned. That can leave one cell's modulus a fifth too high. The moduli are Voigt's averages, an upper bound. Neighbours are counted within 1.32 times the cation's usual distance to its three nearest anions, and their means are over the cations. The mean bond length averages each kind of bond's median. The formation energy is from the elements' crystals and molecules, whose runs had their own cutoff and k-meshes, with no correction. The electrons' responses are plain r²SCAN's. The spectrum is of independent electrons on a finer mesh, with the empty bands raised by HSE06's shift. Tauc's line is fitted where α is 30,000 to 200,000 per cm, and no gap is given where it ends well below the cells' lowest transitions. The index is at 633 nm, from ε∞ in a finite field, with that spectrum's dispersion.", "check_against_measurements": {"summary": "Against measurements on dense films and bulk glasses of oxides and oxynitrides, this method's mean error, and its root-mean-square error in a change, were: density 1% low and 5% (45 cases); Young's modulus 18% low and 21% (29 cases); index 1% high and 3% (34 cases); dielectric constant κ 3% low and 37% (76 cases); Tauc gap 13% low and 23% (31 cases, and 1 with no value). Over amorphous materials of all sorts, they were 1% high and 2% for 50 bond lengths, and 1% high and 13% for 53 coordination numbers. No formation energy or thermal conductivity was compared.", "properties": {"density": {"bar": "met", "least_change_taken_as_resolved": "12%"}, "Young's modulus": {"bar": "missed, with an error in a change of 21% (23% among films), against a bar of 11% and 64% for predicting no change", "least_change_taken_as_resolved": "26%"}, "refractive index": {"bar": "missed, with an error in a change of 4.1% among films, against a bar of 3.5% and 19% for predicting no change", "least_change_taken_as_resolved": "7%"}, "dielectric constant κ": {"bar": "missed, with an error in a change of 37% (45% among films), against a bar of 15% and 90% for predicting no change", "least_change_taken_as_resolved": "57%"}, "Tauc gap": {"bar": "missed, with an error in a change of 23%, against a bar of 9% and 39% for predicting no change", "least_change_taken_as_resolved": "26%"}, "mean bond length": {"bar": "missed, with an error in a change of 2.7% among films, against a bar of 2% and 22% for predicting no change", "least_change_taken_as_resolved": "4%"}, "mean coordination number": {"bar": "missed, with an error in a change of 13% (15% among films), against a bar of 10% and 69% for predicting no change", "least_change_taken_as_resolved": "17%"}}}, "known_limit": "In the comparison with measurements, five of nine films with much La or Zr had a calculated κ of 1.6 to 1.8 times the measured one, though two of LaLuO₃ had a third too little. So a rise in κ that comes from adding either may not be real.", "atoms_in_the_cell": {"Al": 9, "La": 21, "O": 57, "Si": 3, "Sr": 6}, "density_g_per_cm3": 5.116, "mean_coordination": 5.769, "mean_bond_length_angstrom": 2.317, "formation_energy_ev_per_atom": -3.463, "static_dielectric_constant": 18.408, "refractive_index": 1.901, "tauc_gap_ev": 5.312, "electronic_dielectric_constant": 3.52, "hse06_gap_between_levels_at_gamma_ev": 4.944, "failures": ["It gave no elastic constants. They came out unstable, which this method's noise can cause."], "structure_from_the_learned_potential": {"cubic_cell_side_angstrom": 11.522, "positions_angstrom": {"Al": [[2.445, 4.027, 4.075], [10.731, 6.6, 1.607], [8.275, 7.324, 11.154], [2.394, 1.193, 8.762], [7.172, 1.683, 0.416], [2.666, 10.016, 10.031], [5.737, 11.481, 2.471], [0.686, 1.962, 3.136], [2.466, 6.822, 9.192]], "La": [[5.509, 3.482, 3.385], [9.07, 2.153, 9.367], [8.631, 6.155, 4.262], [10.513, 7.865, 7.566], [3.361, 1.426, 0.923], [5.686, 0.339, 9.211], [5.245, 8.879, 0.161], [10.876, 5.385, 10.052], [11.324, 0.793, 0.385], [5.012, 7.191, 3.488], [8.091, 11.154, 6.724], [0.254, 10.908, 5.542], [2.786, 10.148, 2.986], [10.887, 3.893, 6.177], [2.585, 5.442, 1.097], [5.782, 7.162, 8.492], [8.777, 10.161, 10.49], [3.82, 4.503, 6.676], [7.319, 3.483, 6.95], [9.656, 3.853, 1.489], [9.065, 1.574, 4.139]], "O": [[7.4, 2.998, 1.58], [10.517, 10.157, 1.14], [3.233, 8.369, 9.718], [6.691, 5.502, 2.953], [7.752, 8.757, 0.545], [0.552, 7.853, 1.519], [2.55, 10.838, 5.149], [9.117, 1.777, 6.703], [5.856, 0.531, 0.762], [9.945, 8.043, 2.676], [10.487, 10.328, 7.744], [5.698, 4.838, 8.234], [3.258, 10.465, 0.122], [3.368, 2.419, 7.974], [7.966, 0.084, 8.956], [5.405, 7.534, 6.099], [4.293, 0.735, 3.044], [0.434, 9.699, 3.391], [9.209, 6.157, 0.573], [8.689, 0.813, 0.148], [8.834, 3.858, 4.919], [1.535, 4.769, 5.378], [10.59, 0.376, 9.757], [4.498, 6.899, 1.198], [5.864, 4.223, 5.474], [0.926, 10.137, 9.673], [3.43, 6.59, 7.733], [6.691, 2.39, 10.349], [5.964, 10.108, 5.966], [0.689, 8.661, 6.271], [1.605, 3.388, 2.684], [6.17, 9.668, 9.715], [2.119, 1.653, 10.454], [0.927, 0.622, 7.879], [0.729, 6.755, 8.837], [10.621, 1.952, 2.308], [3.576, 2.927, 4.818], [5.413, 9.735, 2.433], [6.271, 1.376, 7.138], [3.358, 11.175, 8.809], [0.07, 1.836, 4.766], [4.239, 3.64, 0.862], [9.724, 4.206, 8.271], [7.756, 8.421, 7.004], [10.48, 5.512, 2.995], [6.745, 6.72, 10.549], [7.113, 0.496, 3.391], [9.406, 7.768, 9.871], [9.482, 10.943, 4.783], [10.425, 3.107, 10.996], [7.229, 8.219, 4.388], [10.33, 6.227, 5.909], [1.471, 0.695, 2.168], [2.833, 5.506, 10.311], [3.021, 8.139, 4.109], [3.608, 5.192, 3.399], [0.192, 5.412, 0.64]], "Si": [[11.153, 9.064, 2.15], [6.607, 8.612, 5.849], [0.014, 11.088, 8.731]], "Sr": [[3.157, 8.829, 6.495], [8.196, 9.764, 2.808], [4.346, 0.798, 5.643], [4.316, 3.647, 9.882], [6.262, 5.087, 0.634], [0.794, 7.044, 4.469]]}}, "structure_relaxed_by_dft": {"cubic_cell_side_angstrom": 11.497, "positions_angstrom": {"Al": [[2.403, 4.015, 4.033], [10.745, 6.572, 1.625], [8.252, 7.302, 11.173], [2.468, 1.177, 8.598], [7.166, 1.638, 0.451], [2.695, 10.005, 9.933], [5.69, 11.448, 2.532], [0.686, 1.933, 3.118], [2.439, 6.8, 9.148]], "La": [[5.485, 3.453, 3.332], [9.017, 2.158, 9.338], [8.624, 6.164, 4.216], [10.486, 7.862, 7.539], [3.364, 1.408, 0.909], [5.659, 0.335, 9.197], [5.231, 8.874, 0.191], [10.767, 5.414, 10.036], [11.173, 0.715, 0.443], [5.01, 7.171, 3.503], [8.039, 11.149, 6.671], [0.236, 10.912, 5.555], [2.778, 10.127, 3.038], [10.852, 3.89, 6.134], [2.582, 5.453, 1.085], [5.7, 7.137, 8.514], [8.702, 10.094, 10.4], [3.828, 4.532, 6.582], [7.288, 3.505, 6.933], [9.655, 3.863, 1.547], [9.012, 1.582, 4.127]], "O": [[7.422, 2.952, 1.608], [10.496, 10.075, 1.138], [3.241, 8.347, 9.637], [6.679, 5.494, 2.916], [7.729, 8.743, 0.564], [0.601, 7.817, 1.58], [2.529, 10.849, 5.163], [9.101, 1.788, 6.655], [5.832, 0.53, 0.835], [9.922, 8.004, 2.689], [10.45, 10.32, 7.763], [5.688, 4.829, 8.214], [3.339, 10.491, 0.012], [3.398, 2.405, 7.761], [7.938, 0.094, 8.905], [5.432, 7.451, 6.113], [4.226, 0.707, 3.059], [0.422, 9.687, 3.423], [9.183, 6.147, 0.631], [8.639, 0.694, 0.194], [8.82, 3.864, 4.839], [1.514, 4.726, 5.373], [10.558, 0.424, 9.742], [4.482, 6.906, 1.206], [5.876, 4.222, 5.412], [0.947, 10.172, 9.672], [3.382, 6.565, 7.676], [6.678, 2.351, 10.359], [5.915, 10.043, 6.011], [0.7, 8.667, 6.289], [1.574, 3.368, 2.641], [6.192, 9.666, 9.719], [2.466, 1.709, 10.281], [0.917, 0.658, 7.859], [0.703, 6.728, 8.832], [10.573, 1.919, 2.334], [3.576, 2.931, 4.723], [5.391, 9.698, 2.467], [6.272, 1.394, 7.135], [3.363, 11.09, 8.622], [0.098, 1.83, 4.759], [4.238, 3.628, 0.876], [9.697, 4.199, 8.246], [7.774, 8.415, 7.026], [10.552, 5.497, 3.025], [6.731, 6.709, 10.543], [7.015, 0.52, 3.509], [9.38, 7.709, 9.869], [9.455, 10.918, 4.756], [10.32, 3.093, 11.01], [7.232, 8.213, 4.404], [10.281, 6.232, 5.892], [1.437, 0.668, 2.124], [2.875, 5.513, 10.273], [3.047, 8.149, 4.166], [3.531, 5.234, 3.401], [0.192, 5.403, 0.616]], "Si": [[11.141, 9.018, 2.186], [6.608, 8.564, 5.88], [0.012, 11.101, 8.729]], "Sr": [[3.183, 8.879, 6.522], [8.177, 9.762, 2.809], [4.313, 0.845, 5.663], [4.246, 3.602, 9.818], [6.244, 5.046, 0.604], [0.847, 7.028, 4.507]]}}, "run_times": ["melt and quench on the learned potential PET-MAD-S 1.6 (with VASP's single points, to correct its pressure), 6 runs (96 to 103 atoms): 5,562 to 8,272 s each on 4 vCPUs (AMD EPYC).", "r²SCAN+rVV10 relaxation in VASP, 6 runs (96 to 103 atoms): 718 to 3,343 s each on 16 vCPUs (AMD EPYC, Intel Xeon).", "r²SCAN response to a field in VASP, 4 runs (96 to 103 atoms): 2,023 to 6,559 s each on 16 vCPUs (AMD EPYC, Intel Xeon).", "r²SCAN+rVV10 force constants in VASP, 4 runs (96 to 103 atoms): 941 to 3,540 s each on 16 vCPUs (AMD EPYC).", "r²SCAN+rVV10 elastic constants in VASP, with no result: 3,012 s on 16 vCPUs (AMD EPYC).", "HSE06 levels in VASP, 4 runs (96 to 103 atoms): 239 to 525 s each on 16 vCPUs (AMD EPYC, Intel Xeon).", "r²SCAN optical spectrum in VASP, 4 runs (96 to 103 atoms): 645 to 1,967 s each on 16 vCPUs (AMD EPYC, Intel Xeon).", "r²SCAN+rVV10 elastic constants in VASP, 5 runs (100 to 103 atoms): 1,073 to 3,542 s each on 16 vCPUs (AMD EPYC, Intel Xeon)."]}